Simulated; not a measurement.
{"fragment": "CH3N(CH2)CH3", "formula": "C3H8N", "face": "NiAl(110)", "about": "Part of a network of reactions for the thermal atomic layer deposition of NiAl on itself. The slab was cut from the crystal at rev-vdW-DF2's lattice (a = 2.881 Å), and is 6.2 Å thick, with its lowest 50% of atoms held and Al and Ni outermost. In rev-vdW-DF2 it had the lowest surface energy of 8 endings of 5 low-index faces that aren't polar, each in its smallest cell, at chemical potentials midway between those of the film's equilibria with its two neighbouring solids. In rev-vdW-DF2's tests of this slab with Cl, CO and an adatom, a finer k-mesh than the energies' moved an energy of adsorption by up to 0.02 eV (1.2%), a wider cell (where the site was the same) by 0.01 eV (1.1%), and more held layers by 0.04 eV (2.9%), where the percentages are of those energies' mean size.", "method": "Plane-wave PAW DFT. rev-vdW-DF2 made the structures and vibrations, from starts that learned potentials proposed, and r²SCAN+rVV10, optB88-vdW and RPBE are single points on those structures. optB88-vdW is close kin to rev-vdW-DF2, so their agreement shows little, and RPBE has no dispersion, so it binds large fragments too weakly. A star marks what is adsorbed. Each fragment is alone in its cell on a clean face, where a film that grows is crowded and rough. Energies are electronic, with no zero-point energy unless they say so. The slab is Al32Ni32, with its lowest 32 atoms held, in a cell of 0.94 nm² by 22.5 Å, with a dipole correction. Its k-mesh is 2×2 shifted for structures and 3×3 for energies, which are extrapolated from a Gaussian smearing of 0.2 eV. Each energy had a search for lower electronic states. rev-vdW-DF2's also tested for a magnet, and the other methods have spin only where it found one. Free molecules and solids were relaxed in rev-vdW-DF2 too, in cells and meshes of their own, and each method has one cutoff for them and the slab. Atoms count as bonded within 1.22 times the sum of their covalent radii plus 0.1 Å, and hollows of different stacking aren't told apart. Wavenumbers are with the slab held still, so by the reduced mass the stretch of a bond to one of its atoms is too low, by up to about half where that atom is much the lighter.", "search": "The learned potential PET-MAD relaxed 112 starts, which were made by docking it at random sites. It then tried 64 changes to the lowest. Another learned potential relaxed 144 more starts. DFT relaxed 5 of the proposed structures.", "known_errors": ["Against 9 binding energies of H, O and small molecules on Ru, Rh and Ir, derived from measurements, the mean absolute error was 0.33 eV (29% of the mean size) in rev-vdW-DF2, 0.49 (43%) in r²SCAN+rVV10, 0.33 (29%) in optB88-vdW and 0.29 (25%) in RPBE. In rev-vdW-DF2, all of them were too strong. RPBE's error is mostly that of NH₃ and two alkanes, which it binds too weakly or not at all. In rev-vdW-DF2, 7 differences between them of over 0.2 eV (0.61 on average) were 25% off, and 100% had the right sign. So rev-vdW-DF2 missed our pass mark (0.2 eV and 25%, with differences under 50% off and 85% right in sign). Trends between faces are barely tested. No measured case had a halogen, a precursor or a large ligand, or was on Mo or a compound.", "A random 75 early fragments were searched again, about three times as hard and from another seed. In rev-vdW-DF2 that found a state over 0.1 eV lower (3% of a mean formation energy) in 6 of them, by at most 0.8 eV. The larger ones among them had had about 50 to 65 starts on PET-MAD, where later ones have 112."], "formation_energy_eV": {"reaction": "3 CH4(g) + NH3(g) → CH3N(CH2)CH3* + 3.5 H2(g)", "rev-vdW-DF2": 2.4, "r²SCAN+rVV10": 2.63, "optB88-vdW": 2.35, "RPBE": 3.94, "range": "1.59 eV, 56% of their mean size (0.28 eV without RPBE)", "signs": "agree"}, "in_rev-vdW-DF2": {"bonded": "C to 1 Ni; N to 1 Al", "bonds_to_the_slab_Å": {"C1–Ni(s)": [2.03], "N4–Al(s)": [2.07]}, "own_bonds_Å": {"C1–N4": 1.51, "N4–C5": 1.48, "N4–C9": 1.48}, "bader_charge_e": -0.45, "bader_charges_e": {"C1": -0.0, "N4": -1.13, "C5": 0.29, "C9": 0.29}, "work_function_eV": {"clean": 4.89, "with_it": 3.85}, "d_band_centre_of_the_bonded_atoms_when_clean_eV": -1.53, "largest_move_of_a_slab_atom_Å": 0.17, "poses_and_their_eV_above_it_on_the_structures_mesh": [["C to 1 Ni; N to 1 Al", 0.0], ["C to 1 Al; N to 1 Ni", 0.47]], "structure_Å": "C1 0.00 0.00 1.90; H2 0.64 -0.67 2.49; H3 0.18 1.02 2.28; N4 -1.45 -0.34 2.16; C5 -2.13 0.70 2.97; H6 -3.19 0.43 3.08; H7 -1.66 0.77 3.97; H8 -2.06 1.67 2.46; C9 -1.57 -1.64 2.85; H10 -2.63 -1.92 2.94; H11 -1.11 -1.57 3.85; H12 -1.05 -2.41 2.26; Ni(s) 0.56 -0.34 -0.02; Al(s) -1.98 -0.39 0.16"}, "run_times": ["a search for a fragment's poses with the learned potential PET-MAD (76 atoms): 421 s on 16 vCPUs (AMD EPYC).", "relaxations with a learned potential, and not DFT (76 atoms): 23 s on one shared H100.", "rev-vdW-DF2 relaxation of a slab, 6 runs (64 to 76 atoms): 23 to 203 s each on 16 vCPUs (AMD EPYC).", "rev-vdW-DF2 single point on a slab, with a search for lower electronic states, 3 runs (64 to 76 atoms): 11 to 231 s each on 16 vCPUs (AMD EPYC).", "r²SCAN+rVV10 single point on a slab, with a search for lower electronic states, 2 runs (64 to 76 atoms): 71 to 125 s each on 16 vCPUs (AMD EPYC).", "optB88-vdW single point on a slab, with a search for lower electronic states, 2 runs (64 to 76 atoms): 18 to 48 s each on 16 vCPUs (AMD EPYC).", "RPBE single point on a slab, with a search for lower electronic states, 2 runs (64 to 76 atoms): 17 to 28 s each on 16 vCPUs (AMD EPYC).", "rev-vdW-DF2 force constants of an adsorbate by finite differences in the DFT code, 2 runs (76 atoms): 415 to 492 s each on 16 vCPUs (AMD EPYC)."]}